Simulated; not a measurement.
{"formula": "LaUO2I2", "space_group": "P4mm", "property": "refractive index and optical absorption", "method": {"name": "r²SCAN+rVV10 by independent particles, moved to HSE06's gap, without excitons, local fields, phonons or spin–orbit coupling", "program": "dft", "known_error": "We have no test on magnets, and in our tests on 54 other crystals with direct gaps over 1.2 eV, it missed the refractive index measured below the gap by 3% on average."}, "notes": ["Spin–orbit coupling, which is left out, splits a partly filled f shell, and may change the gap and this spectrum markedly.", "The onsets share the error of HSE06's gap. We have no test on such magnets, and in our tests on four magnetic dioxides of actinides HSE06 missed the measured gap by 0.3 eV on average.", "The remaining notes are on the crystal's structure and ground state.", "A partly filled 5f shell has several states in r²SCAN, and a calculation can end in one that is up to 0.1 eV per atom above the lowest, with another gap and another ranking of the magnetic orders.", "The ground state's moments on uranium are the spins alone, without the orbital moments that spin–orbit coupling brings. The real moments on uranium, and their order, may be quite different, or they may vanish.", "r²SCAN puts the filled 5f levels of uranium too high and the empty ones too low, so the real gap may be much wider than r²SCAN's, as it was by 1.5 to 2 eV in our tests of three dioxides.", "With spin–orbit coupling a gap in r²SCAN+rVV10 is usually too narrow, so it needn't be nearer the real one than the gap without.", "r²SCAN+rVV10 can choose the wrong magnetic order, or give one to a crystal that really has none."], "caution": "Some of these results are doubtful; see the notes after them.", "structure": {"cell": {"a": 4.096, "c": 9.15}, "sites": [["La", "1a", 0, 0, 0], ["U", "1b", 0.5, 0.5, 0.2644], ["O", "2c", 0.5, 0, 0.1334], ["I", "1a", 0, 0, 0.4606], ["I", "1b", 0.5, 0.5, 0.7949]], "relaxed_in": "r²SCAN+rVV10", "starting_structure": "a calculated one from the Open Quantum Materials Database"}, "values": {"refractive_index_at_long_wavelengths": 2.24, "electronic_permittivity": 5.02, "refractive_index_at_589_nm": 2.58, "refractive_index_at_589_nm_by_polarisation": {"across c": 2.68, "along c": 2.36}, "birefringence_at_long_wavelengths": 0.157, "birefringence_at_589_nm": 0.343, "abbe_number": null, "onset_of_direct_absorption_at_1_per_μm_eV": 2.13, "onset_above_band_gap_eV": 0.33, "onset_of_direct_absorption_at_10_per_μm_eV": 2.4, "direct_absorption_at_589_nm_per_μm": 0.32, "efficiency_of_an_ideal_solar_cell_0.5_μm_thick_by_direct_absorption_percent": 16.6}, "ground_state": {"method": "r²SCAN+rVV10", "program": "dft", "energy_above_hull_meV_per_atom": 2, "magnetic_order": "antiferromagnetic"}, "notes_on_the_results": {"notes": ["Every transition is moved up by 1.09 eV, which makes the least direct gap 2.03 eV, as in HSE06. The band gap in HSE06 is 1.80 eV, and without phonons nothing is absorbed between the two.", "The transition across r²SCAN+rVV10's least direct gap is forbidden or nearly so: its Kane energy 2|p|²/m is under 0.01 eV. No transition at that point up to 3.0 eV higher has a mean Kane energy of 1 eV.", "The polarisations' onsets lie close together: their spread, from where one reaches 1 per μm to where all do, is 0.02 eV.", "Up to 9 eV, the mean ε₂, smoothed by 0.1 eV, has peaks of 2.4 at 2.6 eV, 6.3 at 6.3 eV and 7.3 at 8.3 eV.", "Light of 589 nm lies above the direct gap, so the index there is the real part of a complex one, which we haven't tested and which can change fast with the wavelength. The mean index rises by 0.0433 from 656 to 486 nm, for an Abbe number of 36.8, which doesn't count, since the crystal absorbs at or near those wavelengths.", "Sunlight (AM1.5G) offers 19.6 mA/cm² above the band gap of 1.80 eV, of which a film 500 nm thick on a mirror, with no reflection at its front, absorbs 12.1 by direct transitions. With only the radiative loss of a perfect absorber with that gap, a film's efficiency would be 16.6%. That is as uncertain as the absorption near the edge.", "The shift exceeds the gap that it corrects, so the strength of the absorption near the edge is uncertain. Where that absorption is strong, the index is uncertain too, even at long wavelengths. In a magnet one shift for all transitions is crude, and those within an ion's own shell, which colour many such crystals, are missing. Its magnetic order, with its orbitals, has less symmetry than the given structure, and so adds to any difference between polarisations. Domains, or warmth, would average that part out. Local fields would lower the index and the absorption most for light polarised perpendicular to its layers. In our tests on four layered semiconductors, that index less the one within the layers was 0.2 to 0.6 too high, so a large birefringence may be half the real one, and a small one many times too small or of the wrong sign. With uranium, spin–orbit coupling could lower the edge by anything from almost nothing to about 1.2 eV, and no value from this spectrum is corrected for that. If p, d or f levels of uranium and I form a band edge, spin–orbit coupling mixes them, which can brighten a weak or forbidden transition, though not one that parity forbids. r²SCAN+rVV10 misplaces the f levels of La and uranium, so the transitions from or to them are unreliable.", "The order of its spins splits polarisations that the given structure makes alike, so the spread of the onsets is unsure, and the birefringence may owe something to that order.", "The remaining notes are on the crystal's structure and ground state.", "In its magnetic order, a distortion strains the crystal by up to 0.8% and shifts atoms by up to 0.01 Å, which is averaged out in the structure that is given.", "The ground state's band edges weren't searched for again with spin–orbit coupling, so its gap with that may be too wide."]}, "run_times": {"this_property": ["HSE06 single point with band energies (24 atoms, 12 k-points, bands at 5 k-points, spin-polarised): 33 min on 16 vCPUs (AMD EPYC).", "HSE06 single point with band energies (24 atoms, 12 k-points, bands at 5 k-points, spin-polarised): 7.0 min on 32 vCPUs (AMD EPYC).", "PBEsol+U single point, 2 runs (24 atoms, 4 k-points, spin-polarised): 21 s to 4.7 min each on 4 vCPUs (AMD EPYC).", "PBEsol+U search for the lowest filling of the orbitals (24 atoms, 4 k-points, spin-polarised, light settings): 7.4 min on 4 vCPUs (AMD EPYC).", "r²SCAN+rVV10 single point with independent-particle optics, 2 runs (24 atoms, 64 k-points, spin-polarised): 2.6 min (1 k-point for the optics, 132 empty bands) and 74 min (207 empty bands, k·p interpolation between the k-points) on 16 vCPUs.", "Together these used 34 vCPU-hours."]}}